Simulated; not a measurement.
{"formula": "NbWMo2B4", "space_group": "Amm2", "property": "surface energy and work function", "of": {"face": "(1 0 0)", "terminations": ["NbB, with MoB at 1.57 Å beneath it as cut", "MoB, with WB at 1.53 Å beneath it as cut"]}, "method": {"name": "r²SCAN on a slab", "program": "dft", "known_error": "In our r²SCAN tests, work functions were 0.2 eV too low on average and up to 0.7 (37 faces of 16 crystals), and five elements' mean surface energies within 21% of measurement; compounds' are untested."}, "notes": ["The surface stress is rough: in our test on one face of a metal, it went from 0.8 to 1.9 N/m with the mesh and the thickness.", "The cut breaks 22.0 Nb–Mo (2.86 to 2.94 Å), 14.7 Mo–B (2.36 Å), 14.7 Nb–B (2.36 Å), 7.3 B–B (1.86 Å), 7.3 Mo–Mo (3.14 Å) and 7.3 Nb–W (3.10 Å) bonds per nm², for the two new faces together.", "The slab's two sides differ, so its energy and stress are their means, and any pair of numbers is in the order of the terminations.", "The slab is bare and stoichiometric. A learned potential (PET-OMat) chose its cut and starting positions, from which r²SCAN relaxed it, with its middle held. A reconstruction may have been missed, and no other thickness was tried.", "The values leave out spin–orbit coupling."], "structure": {"cell": {"a": 6.196, "b": 3.19, "c": 8.547}, "sites": [["Nb", "2a", 0, 0, 0], ["W", "2b", 0.5, 0, 0.0025], ["Mo", "4c", 0.2537, 0, 0.2912], ["B", "2a", 0, 0, 0.7054], ["B", "2b", 0.5, 0, 0.7072], ["B", "4c", 0.2524, 0, 0.5874]], "relaxed_in": "r²SCAN", "starting_structure": "a calculated one, made by putting other elements into a structure from the Materials Project or the Crystallography Open Database and relaxing it with the learned potential PET-OMat", "slab": {"atoms": 24, "thickness_A": 18.6, "surface_cell": {"a": 3.19, "b": 4.56, "gamma": 69.5}}}, "values": {"mean_surface_energy_J_per_m2": 3.45, "work_function_eV": [3.81, 4.27], "mean_tensile_surface_stress_averaged_over_directions_N_per_m": 4.0, "outer_atoms_move_out_from_slab_middle_A": [{"Nb": -0.04, "B": -0.09}, {"Mo": -0.11, "B": -0.04}]}, "ground_state": {"method": "r²SCAN", "program": "dft", "energy_above_hull_meV_per_atom": 6, "magnetic_order": "none"}, "run_times": {"this_property": ["The learned potential PET-OMat, first guess at the structure, which DFT may not use (8 atoms): 9 s on 4 vCPUs (AMD EPYC).", "The learned potential PET-OMat, screening and relaxations of candidate slabs, 4 runs (at most 112 atoms): from 40 s (1 face) to 3.4 min (13 faces) on 16 vCPUs, summing to 5.7 min.", "r²SCAN relaxation in a fixed cell, 4 runs (24 atoms, cell with vacuum): from 21 s (72 k-points, 5 steps) to 44 s (144 k-points, 5 steps) on 16 vCPUs (AMD EPYC), summing to 2.4 min.", "r²SCAN single point, 7 runs: from 15 s (8 atoms, 2,448 k-points) to 55 s (24 atoms, 136 k-points, cell with vacuum) on 16 vCPUs (AMD EPYC), summing to 3.7 min.", "Together these used 3.1 vCPU-hours.", "These runs were for 4 cuts of its faces together."]}}